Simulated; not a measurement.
{"formula": "RbKAgAs", "space_group": "P2_1/m", "property": "effective masses", "method": {"name": "r²SCAN+rVV10 without spin–orbit coupling or phonons, as the bare bands' conductivity masses, averaged over each edge's carriers at 300 K", "program": "The DFT code and BoltzTraP2 26.3.1", "known_error": "We have no test on bands as narrow as its holes', whose masses depend strongly on the functional, and whose real carriers often hop as small polarons, while in our tests the electrons' masses of 12 semiconductors were 8% off HSE06's."}, "notes": ["A carrier's mass is the harmonic mean over directions.", "The distance to the next band is the least at one k-point, among the states within 0.1 eV of the edge.", "Coordinates of k are in the reciprocal axes of the conventional cell.", "The remaining notes are on the crystal's structure and ground state.", "The gap in r²SCAN+rVV10 is typically 20 to 30% too narrow, by our tests."], "values": {"electron_mass_mₑ": 0.41, "electron_masses_by_direction_mₑ": {"along b": 0.21, "at 16° from [10−1]": 0.65, "at 12° from [101]": 1.1}, "electron_density_of_states_mass_mₑ": 0.57, "effective_density_of_conduction_states_at_300_K_per_cm3": 1.1e+19, "conduction_bottom_at": "Γ", "distance_to_the_next_conduction_band_eV": 0.13, "hole_mass_mₑ": 4.2, "hole_masses_by_direction_mₑ": {"at 5° from [101]": 3.1, "along b": 3.5, "at 8° from [10−1]": 8.4}, "hole_density_of_states_mass_mₑ": 6.8, "effective_density_of_valence_states_at_300_K_per_cm3": 4.4e+20, "valence_top_at": "zone-boundary point k = (0.5, 0, −0.5)", "distance_to_the_next_valence_band_eV": 0.17}, "structure": {"cell": {"a": 6.288, "b": 6.018, "c": 6.645, "beta": 104.08}, "sites": [["Rb", "2e", 0.4575, 0.25, 0.817], ["K", "2e", 0.8075, 0.25, 0.485], ["Ag", "2a", 0, 0, 0], ["As", "2e", 0.2427, 0.25, 0.2674]], "relaxed_in": "r²SCAN+rVV10", "starting_structure": "a calculated one from the Open Quantum Materials Database"}, "ground_state": {"method": "r²SCAN+rVV10", "program": "dft", "energy_above_hull_meV_per_atom": 1, "magnetic_order": "none"}, "run_times": {"this_property": ["r²SCAN+rVV10 single point with band energies, 5 runs (8 atoms, 36 k-points): from 5 s (bands at 75 k-points) to 18 s (bands at 302 k-points) on 16 vCPUs (AMD EPYC), summing to 47 s.", "BoltzTraP2, band interpolation and Boltzmann transport (8 atoms, 6 bands, 601 irreducible k-points): 6 s on 4 vCPUs (Intel Xeon).", "Together these used 13 vCPU-minutes."]}}